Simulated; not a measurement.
{"material": "ReO₃ on GaN(10-10)", "family": "contacts to nitride semiconductors", "design": {"semiconductor": "GaN", "face": "(10-10)", "contact": "ReO3"}, "name": "ReO₃ on GaN(10-10)", "semiconductor": "GaN", "semiconductor_face": "(10-10)", "contact": "ReO3", "contact_structure": "relaxed from COD 1010031", "contact_space_group": "Pm-3m", "spin": "none, so any magnetic order is left out", "terminating_element": null, "segregated_element": null, "method": "Periodic cells of alternating semiconductor and contact, each with two interfaces and its own orientation of the contact, which takes the strain. The learned potential PET-MAD chose each cell's endings and arrangement. Our DFT code then relaxed all but the semiconductor's middle in r²SCAN (PAW, 480 eV). A barrier joins r²SCAN's Fermi level to the bulk's HSE06 band edges through the electrostatic potential in that middle, with spin–orbit coupling in the valence edge. It and the interface energy are means of the cell's two interfaces. The interface energy is against the bulk semiconductor and the strained contact, whose strain energy is the learned potential's, at the chemical potentials given, which are in the middle of any range that is left free, and against the pure element for any added atoms. That with no reservoir has each cell at the potentials that favour it least, of those that the two crystals allow. A relaxation has settled once its forces are under 0.12 eV/Å and the next step promises under 0.03 eV, or once they are under 0.35 eV/Å and two steps have gained under 0.03 eV.", "check_against_measurements": {"summary": "This method failed its comparison with measurements on such contacts. Against published electron barriers of 13 contacts on GaN and AlN, it was 1.16 eV off (root mean square), though studies of n-type and p-type layers differ by more than that among themselves. Within one study, the difference between two contacts was 1.00 eV off, which is worse than the 0.42 eV of predicting none. AlGaN₂, BN, most compounds and interface energies are unchecked. That comparison came before the search was made to favour stoichiometric faces, and a rerun of most of its cases was still worse than predicting none. The calculated gaps of GaN and AlN are 3.15 and 5.61 eV, against a measured 3.43 (Liu et al., MRS Proceedings) and 6.02 (Physical Review B 82, 075208, 2010). So these values are this method's, and aren't known to be a real contact's.", "properties": {}}, "notes": ["every interface is clean and at 0 K; the search lets the outer 3 to 4 Å of each crystal mix, which for a reactive metal can take up most or all of the contact, as that may be only 11 Å thick", "the search is short and can miss the lowest arrangement, and the barriers have no image lowering or band bending", "the k-mesh is shifted to leave out the zone's centre, so states at a band's very edge aren't sampled; a negative barrier means that the Fermi level lies in the band, and its size is rough", "VASP supplied the band edges' small steps from the k-mesh to the true extrema, and the spin–orbit shift", "in choosing the cells, any more or less N than a stoichiometric face has was priced at whichever end of the semiconductor's range of chemical potentials favours it least"], "caution": "Some of these results are doubtful; see the notes after them.", "electron_barrier_eV": 0.43, "hole_barrier_eV": 2.72, "hse06_band_gap_eV": 3.15, "interface_energy_J_per_m2": -1.13, "interface_energy_with_no_reservoir_J_per_m2": 1.02, "values_are": "means over the cells", "cells_without_a_result": 0, "barrier_standard_error_eV": 0.75, "barrier_standard_error_is": "from the difference between a cell's two interfaces", "chemical_potentials_against_the_elements_eV": {"Ga": -0.65, "N": -0.65, "Re": -3.53, "O": -1.18}, "cells": [{"contact_face": "(111)", "contact_strains_percent": [4.2, -1.9], "area_angstrom2": 49.7, "formula": "Ga49N43O44Re12", "electron_barrier_eV": 0.43, "hole_barrier_eV": 2.72, "interface_energy_J_per_m2": -1.13, "rough_electron_barriers_at_the_semiconductors_upper_and_lower_faces_from_the_field_in_its_middle_eV": [-0.32, 1.19], "k_mesh": [6, 4, 1], "largest_force_eV_per_angstrom": 0.112, "relaxation_settled": true, "thickest_mixed_layer_angstrom": 2.1, "contact_atoms": 56, "contact_atoms_over_3.6_angstrom_from_the_semiconductors": 36, "structure_from_the_learned_potential": {"lattice_angstrom": [[0.0, 5.194, 0.0], [-9.565, 0.0, 0.0], [2.316, -1.153, 36.96]], "species": ["Re", "Re", "O", "O", "O", "O", "O", "O", "Re", "Re", "O", "O", "O", "O", "O", "Ga", "Ga", "Ga", "Ga", "O", "N", "O", "N", "N", "N", "Ga", "Ga", "Ga", "Ga", "Ga", "Ga", "N", "N", "N", "N", "N", "N", "Ga", "Ga", "Ga", "Ga", "N", "Ga", "N", "Ga", "N", "Ga", "N", "Ga", "N", "Ga", "N", "Ga", "N", "Ga", "N", "Ga", "N", "Ga", "N", "Ga", "N", "Ga", "N", "Ga", "N", "Ga", "N", "Ga", "N", "Ga", "N", "Ga", "N", "Ga", "N", "Ga", "N", "Ga", "N", "Ga", "N", "Ga", "N", "Ga", "N", "Ga", "N", "Ga", "Ga", "Ga", "N", "N", "N", "N", "N", "Ga", "Ga", "N", "Ga", "Ga", "Ga", "Ga", "N", "N", "N", "O", "O", "O", "Ga", "Ga", "Ga", "O", "O", "O", "Re", "Re", "O", "O", "O", "O", "O", "O", "O", "Re", "Re", "O", "O", "O", "O", "O", "O", "Re", "Re", "O", "O", "O", "O", "O", "O", "Re", "Re", "O", "O", "O", "O", "O", "O"], "cartesian_positions_angstrom": [[-6.832, 1.119, -15.441], [-1.935, 3.514, -15.338], [-5.919, 2.591, -14.632], [-1.326, 2.048, -14.246], [-8.365, 1.247, -14.273], [-0.917, 4.682, -14.257], [-6.072, 5.146, -14.108], [-3.524, 3.6, -14.018], [-5.17, 3.825, -13.374], [-0.319, 0.92, -13.227], [-6.241, 2.862, -12.191], [-9.437, 2.319, -12.048], [-4.648, 4.956, -12.027], [-1.503, 0.365, -11.93], [-8.366, 5.092, -11.948], [-7.979, 3.293, -11.931], [-4.761, 5.074, -10.147], [-1.616, 5.202, -10.139], [-8.03, 0.13, -10.1], [-7.972, 3.305, -9.935], [-4.747, 3.242, -9.894], [-1.59, 3.324, -9.876], [-6.399, 0.641, -9.301], [-3.182, 0.639, -9.256], [-0.037, 0.676, -9.201], [-6.265, 2.571, -9.145], [-3.214, 2.573, -9.154], [-0.047, 2.601, -9.133], [-6.382, 5.173, -7.383], [-3.188, 5.169, -7.381], [-0.01, 5.195, -7.323], [-6.402, 3.224, -7.327], [-9.558, 3.245, -7.334], [-3.161, 3.222, -7.309], [-4.789, 0.634, -6.479], [-7.968, 0.636, -6.456], [-1.602, 0.638, -6.445], [-4.776, 2.598, -6.43], [-7.969, 2.591, -6.411], [-1.593, 2.593, -6.403], [-4.783, 0.001, -4.61], [-4.784, 3.237, -4.599], [-1.597, 0.0, -4.591], [-1.589, 3.241, -4.585], [-7.968, 0.0, -4.594], [-7.974, 3.239, -4.591], [-6.377, 2.599, -3.682], [-6.377, 0.642, -3.682], [-3.188, 2.599, -3.682], [-3.188, 0.642, -3.682], [0.0, 2.599, -3.682], [0.0, 0.642, -3.682], [-3.188, 0.002, -1.841], [-3.188, 3.239, -1.841], [0.0, 0.002, -1.841], [0.0, 3.239, -1.841], [-6.377, 0.002, -1.841], [-6.377, 3.239, -1.841], [-4.783, 2.599, -0.92], [-4.783, 0.642, -0.92], [-1.594, 2.599, -0.92], [-1.594, 0.642, -0.92], [-7.971, 2.599, -0.92], [-7.971, 0.642, -0.92], [-1.594, 0.002, 0.92], [-1.594, 3.239, 0.92], [-7.971, 0.002, 0.92], [-7.971, 3.239, 0.92], [-4.783, 0.002, 0.92], [-4.783, 3.239, 0.92], [-3.188, 2.599, 1.841], [-3.188, 0.642, 1.841], [0.0, 2.599, 1.841], [0.0, 0.642, 1.841], [-6.377, 2.599, 1.841], [-6.377, 0.642, 1.841], [0.0, 0.002, 3.682], [0.0, 3.239, 3.682], [-6.377, 0.002, 3.682], [-6.377, 3.239, 3.682], [-3.188, 0.002, 3.682], [-3.188, 3.239, 3.682], [-1.593, 2.599, 4.592], [-1.594, 0.643, 4.612], [-7.973, 2.598, 4.583], [-7.974, 0.643, 4.606], [-4.78, 2.597, 4.58], [-4.781, 0.644, 4.603], [-4.777, 5.188, 6.41], [-7.978, 5.188, 6.414], [-1.592, 5.19, 6.421], [-4.777, 3.234, 6.447], [-7.981, 3.234, 6.454], [-1.589, 3.234, 6.476], [-6.377, 0.633, 7.329], [-3.185, 0.632, 7.361], [-6.377, 2.582, 7.314], [-3.192, 2.585, 7.343], [-0.005, 0.63, 7.372], [-9.559, 2.584, 7.361], [-6.374, 5.148, 9.115], [-3.187, 5.169, 9.163], [-9.567, 5.169, 9.175], [-6.377, 3.224, 9.188], [-3.205, 3.229, 9.251], [-9.542, 3.227, 9.3], [-7.96, 0.648, 9.908], [-4.79, 0.653, 9.902], [-1.598, 0.72, 9.962], [-1.604, 2.618, 10.125], [-7.92, 2.552, 10.132], [-4.811, 2.562, 10.105], [-1.708, 3.513, 11.771], [-7.609, 2.622, 11.923], [-5.041, 2.747, 11.882], [-6.301, 2.486, 13.243], [-1.998, 3.487, 13.543], [-3.11, 4.85, 13.952], [-3.122, 2.278, 13.915], [-5.636, 0.974, 13.898], [-0.636, 2.013, 13.774], [-5.425, 3.66, 14.245], [-0.727, 4.177, 14.674], [-7.739, 2.563, 14.392], [-9.366, 2.462, 15.379], [-4.657, 5.032, 15.324], [-6.213, 5.011, 16.317], [-1.407, 2.278, 16.326], [-3.697, 3.835, 16.338], [-8.681, 0.949, 16.136], [-3.894, 1.22, 16.252], [-8.566, 3.576, 16.618], [-2.97, 2.426, 17.4], [-7.784, 5.1, 17.422], [-4.55, 2.608, 18.434], [-9.324, 5.186, 18.512], [-2.28, 1.034, 18.444], [-6.9, 4.003, 18.645], [-2.006, 3.626, 18.467], [-6.989, 1.411, 18.203], [-1.341, 5.004, 19.547], [-6.134, 2.519, 19.461], [-2.937, 4.884, 20.545], [-7.716, 2.282, 20.511], [-0.42, 3.777, 20.682], [-5.344, 1.052, 20.31], [-0.677, 1.187, 20.632], [-5.343, 3.659, 20.739]]}, "structure_relaxed_in_r2scan": {"lattice_angstrom": [[0.0, 5.194, 0.0], [-9.565, 0.0, 0.0], [2.327, -1.179, 36.976]], "species": ["Re", "Re", "O", "O", "O", "O", "O", "O", "Re", "Re", "O", "O", "O", "O", "O", "Ga", "Ga", "Ga", "Ga", "O", "N", "O", "N", "N", "N", "Ga", "Ga", "Ga", "Ga", "Ga", "Ga", "N", "N", "N", "N", "N", "N", "Ga", "Ga", "Ga", "Ga", "N", "Ga", "N", "Ga", "N", "Ga", "N", "Ga", "N", "Ga", "N", "Ga", "N", "Ga", "N", "Ga", "N", "Ga", "N", "Ga", "N", "Ga", "N", "Ga", "N", "Ga", "N", "Ga", "N", "Ga", "N", "Ga", "N", "Ga", "N", "Ga", "N", "Ga", "N", "Ga", "N", "Ga", "N", "Ga", "N", "Ga", "N", "Ga", "Ga", "Ga", "N", "N", "N", "N", "N", "Ga", "Ga", "N", "Ga", "Ga", "Ga", "Ga", "N", "N", "N", "O", "O", "O", "Ga", "Ga", "Ga", "O", "O", "O", "Re", "Re", "O", "O", "O", "O", "O", "O", "O", "Re", "Re", "O", "O", "O", "O", "O", "O", "Re", "Re", "O", "O", "O", "O", "O", "O", "Re", "Re", "O", "O", "O", "O", "O", "O"], "cartesian_positions_angstrom": [[-6.838, 1.161, -15.422], [-1.955, 3.546, -15.307], [-5.928, 2.61, -14.575], [-1.291, 2.105, -14.206], [-8.357, 1.251, -14.209], [-0.938, 4.73, -14.224], [-6.051, 5.134, -14.138], [-3.536, 3.611, -13.99], [-5.176, 3.839, -13.36], [-0.331, 0.941, -13.215], [-6.228, 2.897, -12.123], [-9.415, 2.265, -11.912], [-4.672, 5.019, -12.009], [-1.557, 0.402, -11.909], [-8.397, 5.05, -11.942], [-7.976, 3.268, -11.94], [-4.76, 5.109, -10.16], [-1.616, 5.235, -10.147], [-8.036, 0.142, -10.13], [-7.959, 3.335, -9.89], [-4.741, 3.29, -9.83], [-1.591, 3.365, -9.818], [-6.409, 0.664, -9.29], [-3.18, 0.664, -9.232], [-0.031, 0.688, -9.186], [-6.272, 2.592, -9.154], [-3.208, 2.594, -9.147], [-0.035, 2.608, -9.162], [-6.384, 5.184, -7.404], [-3.189, 5.181, -7.391], [-0.008, 5.198, -7.343], [-6.401, 3.237, -7.306], [-9.555, 3.247, -7.329], [-3.159, 3.238, -7.277], [-4.793, 0.642, -6.47], [-7.968, 0.641, -6.448], [-1.598, 0.644, -6.436], [-4.778, 2.607, -6.435], [-7.971, 2.597, -6.418], [-1.586, 2.6, -6.41], [-4.785, 0.002, -4.624], [-4.784, 3.24, -4.582], [-1.596, -0.001, -4.605], [-1.587, 3.241, -4.57], [-7.969, -0.0, -4.609], [-7.974, 3.24, -4.577], [-6.377, 2.599, -3.682], [-6.377, 0.642, -3.682], [-3.188, 2.599, -3.682], [-3.188, 0.642, -3.682], [0.0, 2.599, -3.682], [0.0, 0.642, -3.682], [-3.188, 0.002, -1.841], [-3.188, 3.239, -1.841], [0.0, 0.002, -1.841], [0.0, 3.239, -1.841], [-6.377, 0.002, -1.841], [-6.377, 3.239, -1.841], [-4.783, 2.599, -0.92], [-4.783, 0.642, -0.92], [-1.594, 2.599, -0.92], [-1.594, 0.642, -0.92], [-7.971, 2.599, -0.92], [-7.971, 0.642, -0.92], [-1.594, 0.002, 0.92], [-1.594, 3.239, 0.92], [-7.971, 0.002, 0.92], [-7.971, 3.239, 0.92], [-4.783, 0.002, 0.92], [-4.783, 3.239, 0.92], [-3.188, 2.599, 1.841], [-3.188, 0.642, 1.841], [0.0, 2.599, 1.841], [0.0, 0.642, 1.841], [-6.377, 2.599, 1.841], [-6.377, 0.642, 1.841], [0.0, 0.002, 3.682], [0.0, 3.239, 3.682], [-6.377, 0.002, 3.682], [-6.377, 3.239, 3.682], [-3.188, 0.002, 3.682], [-3.188, 3.239, 3.682], [-1.593, 2.6, 4.603], [-1.594, 0.642, 4.604], [-7.975, 2.598, 4.592], [-7.974, 0.643, 4.598], [-4.78, 2.597, 4.588], [-4.78, 0.643, 4.595], [-4.775, 5.19, 6.416], [-7.979, 5.191, 6.42], [-1.593, 5.193, 6.429], [-4.775, 3.234, 6.437], [-7.983, 3.234, 6.446], [-1.589, 3.234, 6.468], [-6.377, 0.637, 7.31], [-3.184, 0.634, 7.347], [-6.376, 2.587, 7.33], [-3.193, 2.59, 7.367], [-0.004, 0.633, 7.358], [-9.56, 2.59, 7.385], [-6.373, 5.156, 9.117], [-3.187, 5.178, 9.173], [-9.568, 5.179, 9.184], [-6.374, 3.239, 9.166], [-3.207, 3.244, 9.233], [-9.542, 3.242, 9.279], [-7.958, 0.684, 9.85], [-4.792, 0.687, 9.841], [-1.597, 0.761, 9.906], [-1.607, 2.654, 10.159], [-7.914, 2.583, 10.158], [-4.816, 2.594, 10.147], [-1.714, 3.566, 11.743], [-7.61, 2.672, 11.912], [-4.997, 2.772, 11.893], [-6.311, 2.486, 13.283], [-1.985, 3.486, 13.551], [-3.09, 4.836, 14.003], [-3.104, 2.286, 13.941], [-5.576, 1.018, 13.97], [-0.663, 1.972, 13.784], [-5.437, 3.652, 14.27], [-0.646, 4.183, 14.587], [-7.767, 2.514, 14.382], [-9.39, 2.464, 15.384], [-4.658, 5.05, 15.318], [-6.238, 5.067, 16.315], [-1.414, 2.352, 16.329], [-3.739, 3.822, 16.369], [-8.705, 0.969, 16.172], [-3.867, 1.211, 16.273], [-8.542, 3.584, 16.576], [-2.997, 2.431, 17.426], [-7.789, 5.098, 17.408], [-4.566, 2.541, 18.459], [-9.315, 5.118, 18.529], [-2.231, 1.057, 18.455], [-6.891, 3.962, 18.6], [-2.062, 3.646, 18.506], [-7.012, 1.369, 18.292], [-1.333, 5.003, 19.576], [-6.162, 2.528, 19.495], [-2.954, 4.962, 20.57], [-7.716, 2.36, 20.555], [-0.47, 3.762, 20.724], [-5.382, 1.094, 20.415], [-0.631, 1.166, 20.655], [-5.339, 3.701, 20.72]]}}], "notes_on_the_results": {"notes": ["at electron barriers under 0.29 eV the Fermi level is inside r²SCAN's own conduction band, whose electrons may hold the barrier up", "in its cell the two crystals have mixed, so the interface isn't abrupt: the barrier there is that of the mixed layer found, and not of the contact's own crystal and face, and the interface energy includes the heat of that reaction, as far as this thin cell and short search let it go", "the search could add or remove atoms at the chemical potentials given, as if from a reservoir, and the interface energy includes what that gained; had the two crystals been their only source, with pure elements left over, the same cells would give 1.02 J/m², or less if those elements reacted in turn"]}, "run_times": ["structure search with the learned potential PET-MAD (148 atoms): 1,036 s on 16 vCPUs (AMD EPYC).", "r²SCAN relaxation in our DFT code (148 atoms): 310 s on 16 vCPUs (Intel Xeon).", "r²SCAN single point in our DFT code (148 atoms): 917 s on 16 vCPUs (Intel Xeon)."]}